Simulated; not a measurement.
{"formula": "MnAl2Te4", "space_group": "I-42m", "property": "band gap and magnetic moments under pressure", "method": {"name": "r²SCAN+rVV10, from cells of slightly less and more volume with the shape and atoms relaxed, at 0 K", "program": "dft", "known_error": "In our tests of r²SCAN on nine mostly stiff crystals without moments, the gap's dE/d ln V was on average 1.0 eV from the measured one and its dE/dP 7 meV per GPa, though a soft crystal's error per GPa can be many times that, and those tests say nothing of a magnet's slopes."}, "notes": ["The slopes leave out spin–orbit coupling, which can change them.", "The remaining notes are on the crystal's structure and ground state.", "A real form can lie above another if it is made at high pressure or temperature. DFT can also misrank two forms, as r²SCAN puts rutile above anatase, and hcp Co above bcc.", "Without a U, the gap in r²SCAN+rVV10 of a compound with moments on an open d shell can be several times too narrow.", "With spin–orbit coupling a gap in r²SCAN+rVV10 is usually too narrow, so it needn't be nearer the real one than the gap without.", "r²SCAN+rVV10 can choose the wrong magnetic order, or give one to a crystal that really has none."], "caution": "Some of these results are doubtful; see the notes after them.", "values": {"gap_slope_with_pressure_meV_per_GPa": -66.6, "gap_slope_with_log_volume_eV": 2.28, "least_direct_gap_slope_with_log_volume_eV": -0.79, "log_moment_slope_with_log_volume": 0.06, "hydrostatic_bulk_modulus_GPa": 34.2}, "structure": {"cell": {"a": 5.928, "c": 12.443}, "sites": [["Mn", "2a", 0, 0, 0], ["Al", "4d", 0, 0.5, 0.25], ["Te", "8i", 0.2306, 0.2306, 0.3783]], "relaxed_in": "r²SCAN+rVV10", "starting_structure": "a calculated one from the Materials Project"}, "ground_state": {"method": "r²SCAN+rVV10", "program": "dft", "energy_above_hull_meV_per_atom": 10, "band_gap_eV": 1.41, "band_gap_with_spin_orbit_eV": 1.24, "magnetic_order": "antiferromagnetic"}, "notes_on_the_results": {"notes": ["With 2% less and more volume (steps of 0.02 in ln V), and the shape and atoms relaxed, in the same magnetic order, the pressure changes by +0.71 and −0.65 GPa, which is a bulk modulus of 34.2 GPa. Each 1% of volume changes a by 0.26% and c by 0.49%.", "The r²SCAN+rVV10 gap changes by −46 meV when squeezed and by +45 meV when stretched, so dE/d ln V is 2.28 eV and dE/dP is −66.6 meV per GPa.", "The least direct gap changes by +13 meV when squeezed and by −18 meV when stretched, so its dE/d ln V is −0.79 eV and its dE/dP is 23.1 meV per GPa.", "The integral of the spin density's size, which is 0.71 μB per atom, changes by −0.12% when squeezed and by +0.11% when stretched, so d ln m/d ln V is 0.06.", "A slope of under 1 eV in the volume is within the method's error, so even its sign is unsure.", "The remaining notes are on the crystal's structure and ground state.", "The crystal lies 10 meV per atom above another structure of this formula, one built by analogy with a form of MnIn₂Te₄, in space group I-4."]}, "run_times": {"this_property": ["r²SCAN+rVV10 relaxation in a fixed cell, 7 runs (14 atoms, 98 k-points, spin-polarised): from 30 s (3 steps) to 55 s (4 steps) on 16 vCPUs (AMD EPYC), summing to 4.6 min.", "r²SCAN+rVV10 single point with band energies, 3 runs (14 atoms, 98 k-points, spin-polarised): from 25 s (bands at 38 k-points) to 34 s (bands at 41 k-points) on 16 vCPUs (AMD EPYC), summing to 84 s.", "Together these used 97 vCPU-minutes."]}}